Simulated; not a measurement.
{"formula": "Ca2LaCu2Ge2", "space_group": "R-3m", "property": "relaxed structure and formation energy", "method": {"name": "r²SCAN+rVV10", "program": "dft", "known_error": "On layered crystals in our tests, it missed measured formation enthalpies by 0.08 eV per atom and volumes by 1.9% on average. Its competing phases and elements may have used any of our builds. Put on one zero, their energies agreed within 0.13 meV per atom in nine of ten, but about one magnetic run in fifty ended in another state."}, "notes": ["A learned potential took the relaxation's first steps, and DFT finished it. No distortion of lower symmetry was looked for, except any that an order of spins or orbitals brings, so the crystal may be unstable against one.", "The hull is built from a list of measured and predicted phases of these elements, in the same method. Most of those were relaxed by a learned potential and then loosely by DFT, which in a few left the potential's cell as it was.", "In our tests the cohesive energies of 22 transition metals missed by 0.4 eV per atom on average, and a compound carries its elements' errors in proportion.", "The states at the Fermi level are averaged over about 0.1 eV.", "The formation energy is relative to fcc Ca, double hcp La, fcc Cu and diamond Ge.", "Our list of phases has no other structure of this formula, so none was compared."], "values": {"formation_energy_eV_per_atom": -0.564, "energy_above_hull_meV_per_atom": 70, "cohesive_energy_eV_per_atom": 4.14, "band_gap_eV": 0.0, "states_at_fermi_level_per_eV_per_atom": 0.61, "unenhanced_sommerfeld_coefficient_mJ_per_K2_per_mol_of_atoms": 1.43, "density_g_per_cm3": 4.62, "volume_Å3_per_atom": 25.23, "magnetic_order": "none", "dimensions_of_bonding": 2, "is_polar": false, "nearest_neighbours_Å": {"Cu–Ge": 2.44, "Ca–Cu": 3.05, "La–Ge": 3.2}, "neighbours": {"Ca": "3 Cu at 3.05 Å and 3 Ge at 3.07 Å", "La": "6 Ge at 3.20 Å and 6 Cu at 3.23 Å", "Cu": "3 Ge at 2.44 Å, 3 Ca at 3.05 Å and 3 La at 3.23 Å", "Ge": "3 Cu at 2.44 Å, 3 Ca at 3.07 Å and 3 La at 3.20 Å"}, "shortest_distances_of_other_pairs_Å": {"Ca–La": 3.95}, "lowest_mixture_of_other_formulas": [{"formula": "Ca2Ge", "space_group": "Pnma", "share_of_atoms": 0.429, "formation_energy_eV_per_atom": -0.733, "structure_is_from": "the Materials Project"}, {"formula": "LaCuGe", "space_group": "P6_3/mmc", "share_of_atoms": 0.429, "formation_energy_eV_per_atom": -0.746, "structure_is_by_analogy": true}, {"formula": "Cu", "share_of_atoms": 0.143}], "energy_above_that_mixture_meV_per_atom": 70}, "structure": {"cell": {"a": 4.219, "c": 34.369}, "sites": [["Ca", "6c", 0, 0, 0.1149], ["La", "3a", 0, 0, 0], ["Cu", "6c", 0, 0, 0.3949], ["Ge", "6c", 0, 0, 0.273]], "relaxed_in": "r²SCAN+rVV10", "before_relaxation": {"source": "a calculated one from the Alexandria database", "space_group": "R-3m", "cell": {"a": 4.27, "c": 34.164}, "sites": [["Ca", "6c", 0, 0, 0.1157], ["La", "3a", 0, 0, 0], ["Cu", "6c", 0, 0, 0.3953], ["Ge", "6c", 0, 0, 0.273]]}}, "notes_on_the_results": {"notes": ["The strongest bonds, judged by their lengths, form layers, and the shortest contact between those is Ca–Ca at 4.31 Å.", "No lower state came from starting with parallel spins. The first, coarse run had moments, which died in the relaxation."]}, "run_times": {"relaxation_and_ground_state": ["The learned potential PET-MAD, first guess at the structure, which DFT may not use (7 atoms): 15 s on 4 vCPUs (AMD EPYC).", "r²SCAN+rVV10 single point, 4 runs (7 atoms): from 7 s (196 k-points, light settings) to 21 s (196 k-points, spin-polarised, light settings) on 4 vCPUs (AMD EPYC), summing to 65 s.", "r²SCAN+rVV10 relaxation, 3 runs (7 atoms): from 16 s (675 k-points, 5 steps) to 26 s (338 k-points, spin-polarised, 6 steps) on 16 vCPUs (AMD EPYC), summing to 67 s.", "r²SCAN+rVV10 single point with band energies (7 atoms, 338 k-points, bands at 144 k-points): 10 s on 16 vCPUs (AMD EPYC).", "Together these used 26 vCPU-minutes."]}}